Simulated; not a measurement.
{"formula": "SmCrS3", "space_group": "Pnma", "property": "surface energy and band edges", "of": {"face": "(0 0 1)", "termination": "S, with Sm at 0.51 Å beneath it as cut"}, "method": {"name": "r²SCAN on a slab, with HSE06 for the band edges that are marked so", "program": "our DFT code", "known_error": "Magnets with a gap are untested, and on ten faces of other crystals ionisation energies were on average 0.8 eV too low in r²SCAN and 0.4 eV off in HSE06, and up to 1.7 and 1.1 too low."}, "notes": ["The slab was started in the crystal's magnetic order, and no other was tried at the face.", "The moments are sizes, for each element's outermost atoms, however deep those lie. Each is within a sphere whose radius is about 0.4 of its atom's shortest bond, so a change in that bond at the face changes the value by that alone.", "The cut breaks 20.9 Sm–S (2.93 to 2.95 Å) bonds per nm², for the two new faces together.", "The slab's atoms weren't shaken in DFT, so any distortion that orders the orbitals at the face may have been missed. In our tests with a U on six faces whose ions have a choice of orbitals, shaking lowered two surface energies, by 12 and 23%.", "The band edges leave out the 4f levels of Sm, which may really lie in the gap and set the ionisation energy or the affinity.", "The slab is bare and stoichiometric. A learned potential (PET-OMat) chose its cut and starting positions, from which r²SCAN relaxed it, with its middle held. A reconstruction may have been missed.", "The remaining notes are on the crystal's structure and ground state.", "The measured crystal that matches it was made under high pressure, and may be only metastable at normal pressure.", "Sm is calculated as trivalent, with its 4f electrons held in the core, so their moment and levels are left out. Its PAW file is pslibrary's, regenerated with an added f projector that was set by agreement with VASP.", "Sm's empty 4f level may really lie below the conduction band, and narrow the gap.", "r²SCAN can choose the wrong magnetic order, or give one to a crystal that really has none."], "caution": "The crystal's structure or ground state is in some doubt; see the notes after the results.", "structure": {"cell": {"a": 7.668, "b": 3.749, "c": 13.037}, "sites": [["Sm", "4c", 0.0908, 0.25, 0.1712], ["Cr", "4c", 0.345, 0.25, 0.949], ["S", "4c", 0.1943, 0.25, 0.7894], ["S", "4c", 0.3394, 0.25, 0.5058], ["S", "4c", 0.4833, 0.25, 0.1113]], "relaxed_in": "r²SCAN", "starting_structure": "a measured one from the Crystallography Open Database", "slab": {"atoms": 40, "thickness_A": 26.1, "surface_cell": {"a": 3.75, "b": 7.67, "gamma": 90.0}}}, "values": {"surface_energy_J_per_m2": 0.78, "ionisation_energy_eV": 5.1, "electron_affinity_eV": 4.46, "ionisation_energy_hse06_eV": 5.37, "electron_affinity_hse06_eV": 4.31, "gap_at_face_eV": 0.65, "tensile_surface_stress_averaged_over_directions_N_per_m": 0.3, "outer_atoms_move_out_from_slab_middle_A": {"S": 0.08}, "moment_within_spheres_of_topmost_atoms_μB": {"Cr": 2.75}, "their_moment_within_spheres_in_the_crystal_μB": {"Cr": 2.7}}, "ground_state": {"method": "r²SCAN", "program": "our DFT code", "energy_above_hull_meV_per_atom": 0, "magnetic_order_without_4f_moments": "antiferromagnetic"}, "notes_on_the_results": {"notes": ["The remaining notes are on the crystal's structure and ground state.", "Against the structure on which the magnetic orders were first compared, the lowest one's relaxation strains the crystal by up to 1.6% and shifts atoms by up to 0.07 Å.", "Without a U, the gap in r²SCAN of a compound with moments on an open d shell can be several times too narrow."]}, "run_times": {"this_property": ["The learned potential PET-OMat, first guess at the structure, which DFT may not use (20 atoms): 8 s on 4 vCPUs (Intel Xeon).", "The learned potential PET-OMat, screening and relaxations of candidate slabs, 4 runs: from 45 s (at most 96 atoms, 1 face) to 4.6 min (at most 96 atoms, 12 faces) on 16 vCPUs, summing to 11 min.", "Our DFT code, r²SCAN relaxation in a fixed cell, 6 runs (spin-polarised, cell with vacuum): from 23 s (20 atoms, 18 k-points, 5 steps) to 2.2 min (40 atoms, 12 k-points, 6 steps) on 16 vCPUs, summing to 7.7 min.", "Our DFT code, r²SCAN single point, 11 runs (spin-polarised): from 18 s (20 atoms, 96 k-points) to 3.1 min (40 atoms, 32 k-points, cell with vacuum) on 16 vCPUs, summing to 12 min.", "Our DFT code, r²SCAN single point (20 atoms, 15 k-points, spin-polarised, cell with vacuum): 72 s on 4 vCPUs (Intel Xeon).", "Our DFT code, r²SCAN single point with band energies, 4 runs (spin-polarised): from 16 s (20 atoms, 64 k-points, bands at 1 k-point) to 4.5 min (60 atoms, 24 k-points, bands at 21 k-points, cell with vacuum) on 16 vCPUs, summing to 8.4 min.", "Our DFT code, r²SCAN single point with band energies (20 atoms, 24 k-points, bands at 1 k-point, spin-polarised): 37 s on 4 vCPUs (Intel Xeon).", "Our DFT code, HSE06 single point, 4 runs (spin-polarised): from 3.6 min (20 atoms, 24 k-points) to 2.2 h (40 atoms, 10 k-points, cell with vacuum) on 16 vCPUs, summing to 2.6 h.", "Our DFT code, PBEsol+U single point, 6 runs (20 atoms, 8 k-points, spin-polarised): 10 to 19 s each on 4 vCPUs (AMD EPYC), summing to 94 s.", "Our DFT code, PBEsol+U search for the lowest filling of the orbitals (20 atoms, 8 k-points, spin-polarised, light settings): 11 s on 4 vCPUs (AMD EPYC).", "Our DFT code, HSE06 single point, unfinished (40 atoms, 10 k-points, spin-polarised, cell with vacuum): 5.0 h on 16 vCPUs (Intel Xeon).", "Together these used 132 vCPU-hours.", "These runs were for 3 cuts of its faces together."]}}